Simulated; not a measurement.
{"formula": "PbZnInBr5", "space_group": "C2/c", "property": "orbital make-up of the electronic states", "method": {"name": "r²SCAN+rVV10, with Löwdin's projections of the states", "program": "our DFT code", "known_error": "In our tests on 61 crystals, our DFT code and VASP agreed within 0.05 eV on a centre and 1 point on a share nine times in ten, but another choice of orbitals often changes a share by 10 to 60% of itself, and typically moves a centre by 0.1 eV, or by 0.3 for an early metal's d and 0.7 for a metal's p."}, "notes": ["Our DFT code projects the states on free atoms' orbitals, made orthogonal by Löwdin's method, and our own script averages over energy, so counts and shares are approximate.", "A shell's centre is the mean energy of the middle 80% of its filled states, over all its element's atoms, and its marks are the means around their 10% and 90% points. Its count includes its share of the bonds, so a formally empty shell has one too.", "In our tests against measurement (in arXiv:1505.05245 and arXiv:2007.11150), r²SCAN put the d states of Zn and Cd 1.6 to 3.2 eV too high.", "Energies are from the valence-band top, and states are counted down to −17 eV. A shell may have gaps between its marks, so its centre is a mean and needn't be a level. Weight in a distant band can pull a mark far out, and the centre too.", "The shares of the highest filled and the lowest empty state are means over any states that are degenerate with them. Those within 0.3 eV can differ, since a flatter band nearby can outweigh that state.", "The rest of the states lies in shells that aren't named, such as most elements' outer s, or in no orbital, as between the atoms. Most metals' empty p shells aren't projected on, so their neighbours' counts and shares take in part of that weight.", "These states are calculated without spin–orbit coupling, which would split Br 4p, In 5p and Pb 6p.", "The remaining notes are on the crystal's structure and ground state.", "Without spin–orbit coupling, the gap in r²SCAN+rVV10 of a halide of Tl or Pb is typically about 10% too narrow.", "With spin–orbit coupling a gap in r²SCAN+rVV10 is usually too narrow, so it needn't be nearer the real one than the gap without."], "values": {"filled_shells": {"Pb 6s": {"electrons_per_atom": 2.0, "centre_eV": -6.67, "lower_mark_eV": -8.1, "upper_mark_eV": -0.8}, "Pb 6p": {"electrons_per_atom": 1.4, "centre_eV": null, "lower_mark_eV": null, "upper_mark_eV": -1.8}, "Zn 3d": {"electrons_per_atom": 10.0, "centre_eV": -6.13, "lower_mark_eV": -6.2, "upper_mark_eV": -5.6}, "In 5s": {"electrons_per_atom": 2.0, "centre_eV": -1.97, "lower_mark_eV": -4.0, "upper_mark_eV": -0.1}, "In 5p": {"electrons_per_atom": 0.8, "centre_eV": null, "lower_mark_eV": null, "upper_mark_eV": -1.5}, "Br 4p": {"electrons_per_atom": 5.5, "centre_eV": -2.02, "lower_mark_eV": -4.0, "upper_mark_eV": -0.8}}, "shares_within_0.3_eV_of_the_valence_band_top_percent": {"Br 4p": 55, "In 5s": 40, "Pb 6s": 2, "Pb 6p": 1, "In 5p": 1, "the rest": 2}, "shares_within_0.3_eV_of_the_conduction_band_bottom_percent": {"Pb 6p": 42, "In 5p": 24, "Br 4p": 11, "the rest": 22}, "shares_of_the_highest_filled_state_percent": {"Br 4p": 60, "In 5s": 34, "Pb 6s": 4, "the rest": 1}, "shares_of_the_lowest_empty_state_percent": {"Pb 6p": 48, "Br 4p": 13, "In 5p": 9, "the rest": 31}}, "structure": {"cell": {"a": 9.384, "b": 12.644, "c": 10.167, "beta": 114.07}, "sites": [["Pb", "4a", 0, 0, 0], ["Zn", "4e", 0, 0.3174, 0.25], ["In", "4e", 0, 0.6431, 0.25], ["Br", "4e", 0, 0.8875, 0.25], ["Br", "8f", 0.1354, 0.2119, 0.1398], ["Br", "8f", 0.1708, 0.4245, 0.4501]], "relaxed_in": "r²SCAN+rVV10", "starting_structure": "a calculated one from the Alexandria database"}, "ground_state": {"method": "r²SCAN+rVV10", "program": "our DFT code", "energy_above_hull_meV_per_atom": 58, "magnetic_order": "none"}, "notes_on_the_results": {"notes": ["Part of Pb 6p lies far down, among the s bands, which pull its lower mark down to −14.3 eV, and can pull its centre too, which comes out at −4.12 eV, so neither is given as a value.", "Part of In 5p lies far down, among the s bands, which pull its lower mark down to −14.5 eV, and can pull its centre too, which comes out at −4.35 eV, so neither is given as a value."]}, "run_times": {"this_property": ["Our DFT code, r²SCAN+rVV10 single point with density of states (16 atoms, 48 k-points, 384-point k-mesh for the density of states): 74 s on 16 vCPUs (Intel Xeon)."]}}